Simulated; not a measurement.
{"formula": "MgInGaO4", "space_group": "R3m", "property": "electric field gradients and quadrupole couplings", "method": {"name": "r²SCAN", "program": "dft", "known_error": "In our tests on 74 crystals, 83 quadrupole couplings of various elements lay typically 10% from the measured ones, and within 25% four times in five, though small ones can be far off."}, "notes": ["The gradients are for atoms at rest. Vzz is the tensor's principal value of largest size. A coupling is the size of eQVzz/h, for the isotope's tabulated quadrupole moment Q (Stone, IAEA, INDC(NDS)-0833, 2021). A site's number counts its element's sites in the structure's order.", "Spin–orbit coupling is left out, which can move the gradients at and beside In. In our tests it moved some heavy elements' by next to nothing, and Bi's in Bi₂Se₃ by over half.", "The remaining notes are on the crystal's structure and ground state.", "The gap in r²SCAN is typically 20 to 30% too narrow, by our tests."], "values": {"sites": {"Mg": {"Vzz_1e21_V_per_m2": 0.48, "asymmetry": 0.0, "isotope": "25Mg", "quadrupole_coupling_size_MHz": 2.3, "highest_NQR_line_MHz": 0.689}, "In": {"Vzz_1e21_V_per_m2": 8.42, "asymmetry": 0.0, "isotope": "115In", "quadrupole_coupling_size_MHz": 157, "highest_NQR_line_MHz": 26.2}, "Ga": {"Vzz_1e21_V_per_m2": -7.15, "asymmetry": 0.0, "Vzz_axis": "along c (towards a neighbouring O)", "isotope": "69Ga", "quadrupole_coupling_size_MHz": 29.6, "highest_NQR_line_MHz": 14.8}, "O1": {"Vzz_1e21_V_per_m2": -10.0, "asymmetry": 0.0, "isotope": "17O", "quadrupole_coupling_size_MHz": 6.22, "highest_NQR_line_MHz": 1.87}, "O2": {"Vzz_1e21_V_per_m2": 3.77, "asymmetry": 0.0, "isotope": "17O", "quadrupole_coupling_size_MHz": 2.34, "highest_NQR_line_MHz": 0.701}, "O3": {"Vzz_1e21_V_per_m2": 2.46, "asymmetry": 0.0, "isotope": "17O", "quadrupole_coupling_size_MHz": 1.52, "highest_NQR_line_MHz": 0.457}, "O4": {"Vzz_1e21_V_per_m2": -3.08, "asymmetry": 0.0, "isotope": "17O", "quadrupole_coupling_size_MHz": 1.9, "highest_NQR_line_MHz": 0.571}}}, "structure": {"cell": {"a": 3.337, "c": 25.276}, "sites": [["Mg", "3a", 0, 0, 0], ["In", "3a", 0, 0, 0.2136], ["Ga", "3a", 0, 0, 0.4279], ["O", "3a", 0, 0, 0.0917], ["O", "3a", 0, 0, 0.3507], ["O", "3a", 0, 0, 0.504], ["O", "3a", 0, 0, 0.9212]], "relaxed_in": "r²SCAN", "starting_structure": "a calculated one, made by putting other elements into a structure from the Materials Project or the Crystallography Open Database and relaxing it with the learned potential PET-OMat"}, "ground_state": {"method": "r²SCAN", "program": "dft", "energy_above_hull_meV_per_atom": 30, "magnetic_order": "none"}, "notes_on_the_results": {"notes": ["By Löwdin's projections, Ga's p orbital along the axis of Vzz holds 0.47 electrons, and the two across it 0.42 each on average. These counts move charge from anions to cations, so they compare only between sites with like neighbours, and to about 0.03 electron. In our tests an imbalance of under 0.2 electron followed the gradient poorly."]}, "run_times": {"this_property": ["r²SCAN single point with electric field gradients (7 atoms, 578 k-points): 11 s on 4 vCPUs (AMD EPYC).", "r²SCAN single point (7 atoms, 578 k-points): 14 s on 4 vCPUs (AMD EPYC).", "Together these used 1.7 vCPU-minutes."]}}